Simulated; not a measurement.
{"formula": "C9H6CoN8O2", "space_group": "C2", "property": "one free layer's structure and bands, and the energy to peel it off the crystal", "method": {"name": "r²SCAN+rVV10, with HSE06 for the gap that is marked so", "program": "dft", "known_error": "Layers with moments or a Hubbard U are all but untested against measurement, and in our tests of r²SCAN+rVV10 on others its exfoliation energies lay within the wide scatter of measurements for three crystals and 35% under the one measurement for a fourth, the gaps of 11 monolayers were on average a fifth narrower than tunnelling spectra give on a substrate (which itself narrows them), and the ionisation energies of three dichalcogenides were within 0.15 eV of the usual values on a substrate, so that with the narrow gaps their affinities came out 0.4 to 0.6 eV too large, while wide-gap BN's ionisation energy was 1.5 eV too small. Those tests were all without HSE06."}, "notes": ["The gap is called direct or indirect in the zone of the layer's magnetic cell.", "The layer's values leave out spin–orbit coupling.", "The free layer keeps the order of spins that it has within the crystal, and no other was tried.", "The crystal's spins or orbitals distort it. The bulk structure given here averages that out, but the layer keeps it, and its strain and contacts are counted from the distorted crystal.", "The shortest contact between the crystal's layers is O–H.", "The layer was relaxed with about 14 Å of vacuum between its images, keeping its symmetry, and wasn't tested for distortions or unstable vibrations. Its cell is converged to about 0.3% by its stress, with any steps made between relaxations in fixed cells.", "The space group and the ground state are the bulk crystal's, as are the sizes of the errors in the later notes, though their warnings about the method hold for the layer too.", "The remaining notes are on the crystal's structure and ground state.", "Without a U, the gap in r²SCAN+rVV10 of a compound with moments on an open d shell can be several times too narrow.", "r²SCAN+rVV10 can choose the wrong magnetic order, or give one to a crystal that really has none."], "caution": "Some of these results are doubtful; see the notes after them.", "structure": {"free_layer": {"layer_group_in_its_standard_setting": "p1", "cell": {"a": 11.953, "b": 11.959, "gamma": 103.23}, "columns": ["element", "x", "y", "height_Å", "moment_within_its_sphere_μB"], "atoms": [["Co", 0.4976, 0.5025, -0.01, -2.53], ["Co", 0.9976, 0.0025, -0.01, 2.53], ["Co", 0.4955, 0.0049, 0.008, -2.55], ["Co", 0.9955, 0.5049, 0.008, 2.55], ["C", 0.3779, 0.599, -4.149, 0.0], ["C", 0.8779, 0.099, -4.149, 0.0], ["C", 0.1468, 0.3371, -3.823, -0.01], ["C", 0.6468, 0.8371, -3.823, 0.01], ["C", 0.2664, 0.5235, -3.775, -0.01], ["C", 0.7664, 0.0235, -3.775, 0.01], ["C", 0.0669, 0.3736, -3.07, 0.01], ["C", 0.5669, 0.8736, -3.07, -0.01], ["C", 0.1833, 0.5585, -3.049, 0.01], ["C", 0.6833, 0.0585, -3.049, -0.01], ["C", 0.1896, 0.1546, -1.732, 0.01], ["C", 0.6896, 0.6546, -1.732, -0.01], ["C", 0.3427, 0.307, -1.696, 0.0], ["C", 0.8427, 0.807, -1.696, 0.0], ["C", 0.223, 0.9303, -0.065, 0.0], ["C", 0.723, 0.4303, -0.065, 0.0], ["C", 0.4243, 0.7297, -0.039, 0.0], ["C", 0.9243, 0.2297, -0.039, 0.0], ["C", 0.2707, 0.5761, 0.062, 0.0], ["C", 0.7707, 0.0761, 0.062, 0.0], ["C", 0.0697, 0.7772, 0.064, 0.0], ["C", 0.5697, 0.2772, 0.064, 0.0], ["C", 0.1909, 0.1599, 1.694, 0.01], ["C", 0.6909, 0.6599, 1.694, -0.01], ["C", 0.3432, 0.3129, 1.73, -0.01], ["C", 0.8432, 0.8129, 1.73, 0.01], ["C", 0.4404, 0.8183, 3.064, -0.01], ["C", 0.9404, 0.3183, 3.064, 0.01], ["C", 0.1256, 0.4341, 3.094, 0.01], ["C", 0.6256, 0.9341, 3.094, -0.01], ["C", 0.4749, 0.7348, 3.787, 0.01], ["C", 0.9749, 0.2348, 3.787, -0.01], ["C", 0.1616, 0.3539, 3.847, 0.0], ["C", 0.6616, 0.8539, 3.847, 0.0], ["C", 0.3989, 0.6234, 4.153, 0.0], ["C", 0.8989, 0.1234, 4.153, 0.0], ["O", 0.3219, 0.3761, -4.869, 0.02], ["O", 0.8219, 0.8761, -4.869, -0.02], ["O", 0.0056, 0.5217, -2.029, 0.03], ["O", 0.5056, 0.0217, -2.029, -0.03], ["O", 0.4782, 0.9959, 2.044, -0.03], ["O", 0.9782, 0.4959, 2.044, 0.03], ["O", 0.1217, 0.1784, 4.883, 0.02], ["O", 0.6218, 0.6784, 4.883, -0.02], ["N", 0.2475, 0.4104, -4.187, 0.01], ["N", 0.7476, 0.9104, -4.187, -0.01], ["N", 0.0838, 0.4849, -2.696, -0.01], ["N", 0.5838, 0.9849, -2.696, 0.01], ["N", 0.2901, 0.2074, -2.127, 0.0], ["N", 0.7901, 0.7075, -2.127, 0.0], ["N", 0.0974, 0.1005, -1.474, 0.01], ["N", 0.5974, 0.6005, -1.474, -0.01], ["N", 0.3963, 0.398, -1.392, -0.01], ["N", 0.8963, 0.898, -1.392, 0.01], ["N", 0.3192, 0.9778, -0.127, -0.01], ["N", 0.8192, 0.4778, -0.127, 0.01], ["N", 0.4724, 0.826, -0.09, -0.03], ["N", 0.9725, 0.326, -0.09, 0.03], ["N", 0.1123, 0.8878, -0.003, 0.02], ["N", 0.6123, 0.3878, -0.003, -0.02], ["N", 0.3811, 0.6193, 0.007, -0.02], ["N", 0.8811, 0.1193, 0.007, 0.02], ["N", 0.1744, 0.5279, 0.115, 0.01], ["N", 0.6744, 0.0279, 0.115, -0.01], ["N", 0.0222, 0.681, 0.132, 0.03], ["N", 0.5222, 0.181, 0.132, -0.03], ["N", 0.1, 0.1063, 1.38, 0.01], ["N", 0.6, 0.6063, 1.38, -0.01], ["N", 0.3972, 0.4049, 1.462, -0.01], ["N", 0.8972, 0.9049, 1.462, 0.01], ["N", 0.2896, 0.2132, 2.139, 0.0], ["N", 0.7896, 0.7132, 2.139, 0.0], ["N", 0.0144, 0.4176, 2.715, -0.01], ["N", 0.5144, 0.9176, 2.715, 0.01], ["N", 0.0879, 0.2532, 4.204, 0.01], ["N", 0.5879, 0.7532, 4.204, -0.01], ["H", 0.3966, 0.5864, -5.199, 0.0], ["H", 0.8965, 0.0864, -5.199, 0.0], ["H", 0.137, 0.2496, -4.154, 0.0], ["H", 0.637, 0.7496, -4.154, 0.0], ["H", 0.3759, 0.6882, -3.972, 0.0], ["H", 0.8759, 0.1882, -3.972, 0.0], ["H", 0.4464, 0.5761, -3.556, 0.0], ["H", 0.9464, 0.0761, -3.556, 0.0], ["H", 0.4882, 0.8179, -2.726, 0.0], ["H", 0.9882, 0.3179, -2.726, 0.0], ["H", 0.1917, 0.646, -2.72, 0.0], ["H", 0.6917, 0.146, -2.72, 0.0], ["H", 0.353, 0.8103, 2.73, 0.0], ["H", 0.853, 0.3103, 2.73, 0.0], ["H", 0.1817, 0.5126, 2.753, 0.0], ["H", 0.6817, 0.0126, 2.753, 0.0], ["H", 0.4211, 0.5552, 3.548, 0.0], ["H", 0.9211, 0.0552, 3.548, 0.0], ["H", 0.3097, 0.6261, 3.982, 0.0], ["H", 0.8097, 0.1261, 3.982, 0.0], ["H", 0.249, 0.3632, 4.182, 0.0], ["H", 0.749, 0.8632, 4.182, 0.0], ["H", 0.4116, 0.6038, 5.199, 0.0], ["H", 0.9116, 0.1037, 5.199, 0.0]], "relaxed_in": "r²SCAN+rVV10"}, "bulk_crystal": {"cell": {"a": 15.966, "b": 9.404, "c": 7.512, "beta": 106.04}, "sites": [["Co", "2a", 0, 0.0036, 0], ["Co", "2b", 0, 0.505, 0.5], ["C", "4c", 0.0025, 0.703, 0.1537], ["C", "4c", 0.0029, 0.3048, 0.1542], ["C", "4c", 0.106, 0.973, 0.7079], ["C", "4c", 0.1114, 0.9734, 0.4048], ["C", "4c", 0.1942, 0.3623, 0.8293], ["C", "4c", 0.2079, 0.3152, 0.5337], ["C", "4c", 0.2435, 0.2454, 0.9002], ["C", "4c", 0.2411, 0.7, 0.398], ["C", "4c", 0.2382, 0.7052, 0.9034], ["O", "4c", 0.1315, 0.5119, 0.5871], ["O", "4c", 0.1792, 0.5513, 0.1555], ["N", "2a", 0, 0.2383, 0], ["N", "2a", 0, 0.7703, 0], ["N", "4c", 0.0044, 0.6573, 0.2989], ["N", "4c", 0.005, 0.3505, 0.2996], ["N", "4c", 0.087, 0.0023, 0.843], ["N", "4c", 0.0977, 0.0034, 0.2479], ["N", "4c", 0.1351, 0.931, 0.5736], ["N", "4c", 0.1764, 0.3966, 0.6485], ["N", "4c", 0.2241, 0.6624, 0.2162], ["H", "4c", 0.1696, 0.4335, 0.916], ["H", "4c", 0.1923, 0.3506, 0.3916], ["H", "4c", 0.2227, 0.1124, 0.1104], ["H", "4c", 0.1697, 0.6787, 0.8437], ["H", "4c", 0.2557, 0.7936, 0.8275], ["H", "4c", 0.21, 0.6348, 0.4803]], "relaxed_in": "r²SCAN+rVV10", "starting_structure": "a measured one from the Crystallography Open Database"}}, "values": {"exfoliation_energy_meV_per_Å2": 30.5, "exfoliation_energy_meV_per_atom": 41, "layer_band_gap_eV": 1.56, "layer_gap_is_direct": true, "layer_valence_top_at": "Γ", "layer_conduction_bottom_at": "Γ", "layer_band_gap_hse06_eV": 3.18, "layer_ionisation_energy_eV": 5.08, "layer_electron_affinity_eV": 3.52, "layer_magnetic_order": "antiferromagnetic", "layer_thickness_between_outermost_nuclei_Å": 10.4, "layer_strain_when_freed_percent": {"least": -1.2, "greatest": -0.3}, "layer_spacing_in_the_crystal_Å": 7.67, "shortest_contact_between_layers_Å": 2.02}, "ground_state": {"method": "r²SCAN+rVV10", "program": "dft", "energy_above_hull_meV_per_atom": 402, "magnetic_order": "antiferromagnetic", "kind_of_order_is_decided_in_this_method": false}, "notes_on_the_results": {"notes": ["Where the edges lie is less sure than the gap, since other valleys may come close.", "In HSE06, by the DFT code, at the same positions and without spin–orbit coupling, the layer's gap is 3.18 eV. The crystal's gap in HSE06 is 3.32 eV.", "The cell given is the layer's magnetic one, with 2 times the area of its chemical cell.", "The remaining notes are on the crystal's structure and ground state.", "In its magnetic order, a distortion shifts atoms by up to 0.03 Å, which is averaged out in the structure that is given."]}, "run_times": {"this_property": ["r²SCAN+rVV10 single point, 8 runs (104 atoms, spin-polarised): from 69 s to 2.0 min (both of those: 16 k-points) on 16 vCPUs (AMD EPYC), summing to 13 min.", "r²SCAN+rVV10 relaxation in a fixed cell, 6 runs (104 atoms, spin-polarised): from 2.1 min (4 k-points, cell with vacuum, 8 steps) to 4.2 min (4 k-points, cell with vacuum, 10 steps) on 16 vCPUs (AMD EPYC), summing to 19 min.", "r²SCAN+rVV10 single point with band energies, 2 runs (104 atoms, 4 k-points, spin-polarised, cell with vacuum): 3.1 min (bands at 14 k-points) and 6.4 min (bands at 40 k-points) on 16 vCPUs (AMD EPYC).", "HSE06 single point (104 atoms, 4 k-points, spin-polarised, cell with vacuum): 5.8 min on 32 vCPUs (AMD EPYC).", "HSE06 single point with band energies (104 atoms, 6 k-points, bands at 2 k-points, spin-polarised): 3.6 min on 32 vCPUs (AMD EPYC).", "Together these used 16 vCPU-hours."]}}